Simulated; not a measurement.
{"material": "amorphous SiO₂/largely crystalline HfO₂ with an oxide layer of 50% Eu and 50% Zr", "family": "dipole layers between amorphous silica and largely crystalline hafnia", "design": {"dopant": "Zr", "codopant": "Eu", "share": 50}, "added_cations_1e14_per_cm2": {"Eu": 3.63, "Zr": 3.63}, "method": "Learned potentials made this structure. NEP89 quenched the two films, and PET-MAD relaxed them, and then, with every mass set to 25 u, melted the middle of the stack at 5000 K, held it at 3200 K for 4.5 ps, cooled it to 1400 K in 9 ps and then to 100 K, and relaxed it. r²SCAN in VASP at 420 eV (PAW, Γ point, dipole correction) then relaxed it for up to 12 steps, towards 0.12 eV/Å. Atoms tagged 0 stayed where the potentials put them, and those tagged 2 moved as one body. A threshold shift is the vacuum step of a blank, which is the same stack with a layer of HfO₂, less this stack's. The learned potential is poor for open 4f shells, so it melted Y in place of Eu, and only the DFT relaxation tells the two apart. There Eu is trivalent, with its 4f electrons held in the core, so their levels are left out of the gap. Our DFT code has no PAW file of Eu, Gd or Yb with 4f in the core, so VASP calculated these cells. The undoped ones are our DFT code's.", "check_against_measurements": "This method missed its check: for six elements, differences between mean shifts were 0.32 V off, where 0.25 was allowed and predicting no change gives 0.44. That supports a large change's direction, and not its size. The other quantities are unchecked. No measured shift was compared for Eu. No measured shift was compared for Zr.", "limits": "There is no silicon channel, gate metal or fixed charge, and the layer was put at the interface by hand. The potentials have no explicit long-range electrostatics. PET-MAD's energies favour large dipoles more than r²SCAN's do, so it probably exaggerates differences between layers. The slab's free faces can set its gap. The melt's height is fixed by an assumed volume for each oxide, which the added thickness mostly repeats.", "note": "This is one small glass. Its step scatters from glass to glass by 0.6 to 1.2 V, depending on the layer, so only the mean of many is a prediction. A state's shares are of its weight inside VASP's PAW spheres, and another division would give other shares.", "zero_of_the_shifts": "The blank only adds HfO₂ to HfO₂, which should shift nothing, yet its vacuum step lies 0.26 ± 0.05 V from that of the stack with no layer, for an unknown cause. So the zero of these shifts is unsure by about that much, and those from the blank were mostly more negative than the measured ones.", "threshold_shift_of_all_cells_V": {"mean": -0.274, "standard_error": 0.07, "cells": 127, "mean_from_the_stack_with_no_layer": -0.013}, "r2SCAN": {"vacuum_step_hafnia_less_silica_eV": -2.317, "slab_gap_eV": 4.117, "highest_filled_state_shares": {"O": 0.85, "Si": 0.0, "Hf": 0.01, "Zr": 0.01, "Eu": 0.13}, "lowest_empty_state_shares": {"O": 0.19, "Si": 0.0, "Hf": 0.79, "Zr": 0.01, "Eu": 0.0}, "threshold_shift_V": 0.54, "largest_force_left_eV_per_angstrom": 0.102, "dopants": {"Eu": {"effective_coordination_number": 5.7, "oxygen_bond_angstrom": 2.327, "share_of_its_oxygens_on_Si": 0.41, "share_of_its_oxygens_on_Hf": 0.53}, "Zr": {"effective_coordination_number": 4.98, "oxygen_bond_angstrom": 2.066, "share_of_its_oxygens_on_Si": 0.33, "share_of_its_oxygens_on_Hf": 0.44}}, "Si_O_Si_bridges": 40, "oxygens_on_one_Si": 17, "O_O_bonds": 0}, "structure_from_the_learned_potentials": {"cell_angstrom": [10.5, 10.5, 30.0], "elements": "O O Si O Si Si Si O O O O Si O O O O O O O Si O Si O Si O Si Si O O Si O Si O O O O O Si O O Si O Si Si O O Si O O O O Si Si O O O Si O Si O O O O O O O O Si O Si Si O O O O O Hf O O Hf Hf Hf O O Hf O O O O O Hf O O Hf Hf Hf Hf O O O O O Hf O Hf O O O Hf O O O O O O O Hf Hf Hf Hf Hf O Hf Hf O O O O O O Hf O O Hf O O O Hf O O Hf O O O Zr O O O Zr Eu Zr O O Eu Eu O Eu O O O O O O Zr O O", "tags": "1010111001001001011010101001001001000011101110100000010011100111011000101121211111112112222112121211112112212112222211111121211111112111122111111111111111111111111111", "positions_angstrom": [[3.376, 1.105, 10.057], [4.858, 1.587, 7.812], [5.133, 7.089, 9.668], [4.294, 5.002, 6.89], [1.22, 1.843, 13.014], [3.937, 0.888, 11.539], [3.872, 5.734, 12.316], [9.667, 4.363, 6.295], [8.791, 8.791, 8.438], [1.19, 1.488, 14.614], [9.619, 6.216, 7.958], [8.195, 3.984, 6.915], [4.497, 6.591, 11.083], [8.882, 0.385, 5.343], [7.023, 5.058, 6.559], [8.709, 2.65, 10.947], [2.601, 3.229, 6.079], [3.734, 3.452, 15.273], [6.444, 3.808, 10.47], [2.325, 1.642, 6.179], [1.236, 5.338, 14.825], [7.65, 1.052, 6.189], [7.629, 1.815, 15.688], [9.894, 7.629, 8.694], [4.509, 9.954, 11.947], [5.708, 5.776, 7.147], [1.197, 8.036, 6.419], [10.2, 5.839, 12.618], [0.794, 8.129, 8.016], [0.125, 5.529, 6.864], [6.109, 8.305, 10.072], [8.999, 10.402, 8.444], [2.305, 1.253, 7.783], [7.435, 9.61, 15.583], [0.942, 1.291, 5.437], [7.701, 0.554, 7.741], [5.988, 5.991, 8.735], [3.509, 1.893, 8.689], [10.474, 1.211, 12.209], [8.299, 8.543, 18.133], [5.588, 3.412, 11.781], [0.524, 9.231, 5.566], [6.591, 4.751, 17.288], [6.646, 0.504, 15.647], [2.673, 1.272, 12.533], [8.339, 3.732, 8.512], [1.049, 5.135, 13.17], [3.242, 3.494, 8.699], [4.696, 9.592, 7.255], [5.389, 7.23, 6.485], [7.774, 2.646, 6.136], [4.857, 0.524, 6.554], [4.173, 8.086, 7.163], [8.593, 5.256, 10.667], [3.883, 7.493, 8.657], [3.593, 0.827, 5.57], [8.027, 3.864, 10.11], [1.441, 4.356, 17.557], [9.256, 6.514, 11.432], [1.544, 5.079, 7.524], [6.196, 0.616, 5.656], [3.313, 0.508, 15.896], [4.179, 4.202, 11.874], [10.089, 7.335, 10.284], [0.556, 6.672, 5.798], [9.403, 0.386, 9.908], [5.206, 1.861, 11.675], [10.387, 0.167, 5.923], [2.803, 8.039, 6.302], [2.924, 4.26, 7.294], [9.091, 1.118, 11.313], [10.269, 0.291, 7.534], [5.024, 2.798, 21.174], [8.471, 1.093, 21.861], [6.06, 4.533, 22.833], [5.257, 0.731, 19.275], [1.786, 6.28, 23.81], [3.118, 4.762, 19.921], [3.703, 2.713, 18.423], [1.616, 6.21, 19.628], [4.641, 6.473, 18.912], [3.632, 0.759, 17.855], [7.992, 0.89, 18.161], [8.479, 8.116, 21.852], [9.471, 1.031, 23.588], [5.902, 4.779, 19.037], [2.58, 0.955, 19.951], [6.059, 1.033, 22.84], [8.257, 2.781, 23.934], [3.115, 8.031, 23.771], [6.948, 6.285, 22.215], [5.632, 0.245, 16.928], [8.201, 4.585, 17.798], [1.786, 9.777, 23.813], [4.036, 8.017, 21.949], [6.949, 2.782, 22.215], [5.698, 3.13, 14.975], [8.255, 6.275, 23.93], [7.522, 2.776, 20.144], [7.944, 6.305, 20.287], [1.592, 1.779, 17.339], [10.289, 10.084, 19.726], [9.472, 4.531, 23.575], [8.51, 6.922, 15.626], [5.632, 2.77, 19.149], [3.111, 1.029, 23.761], [0.034, 2.773, 22.871], [5.507, 8.224, 18.941], [6.949, 9.783, 22.218], [8.5, 4.422, 21.803], [5.058, 6.309, 21.174], [8.254, 9.777, 23.941], [0.033, 6.278, 22.874], [0.033, 9.777, 22.883], [6.058, 8.033, 22.842], [0.746, 4.526, 24.648], [3.9, 4.546, 21.892], [3.913, 1.027, 21.85], [9.293, 1.905, 16.838], [9.02, 4.596, 19.755], [6.548, 9.764, 18.501], [5.634, 1.03, 14.497], [9.471, 8.031, 23.583], [9.146, 7.95, 19.892], [3.113, 4.533, 23.76], [3.104, 7.872, 20.079], [2.292, 9.699, 17.966], [2.508, 9.761, 21.908], [2.836, 6.564, 17.934], [0.522, 8.065, 16.393], [8.939, 1.039, 19.888], [4.953, 9.773, 21.483], [0.745, 1.031, 24.657], [1.745, 3.096, 19.08], [9.988, 2.519, 18.894], [0.537, 4.463, 20.196], [10.122, 3.409, 15.888], [1.785, 2.778, 23.808], [0.744, 8.025, 24.655], [9.969, 0.136, 16.246], [1.757, 9.536, 19.936], [0.596, 7.82, 20.413], [2.555, 6.232, 21.951], [2.647, 2.814, 21.955], [1.822, 3.189, 15.791], [2.245, 5.856, 12.372], [6.789, 4.734, 15.581], [8.179, 7.527, 12.065], [9.092, 8.657, 16.312], [6.179, 6.922, 14.975], [1.478, 10.154, 15.973], [6.332, 3.647, 13.189], [7.942, 0.214, 11.996], [2.701, 7.06, 15.673], [4.232, 9.704, 14.182], [2.166, 8.967, 14.564], [9.958, 5.517, 16.509], [4.38, 6.128, 13.802], [1.155, 3.492, 13.037], [4.504, 8.121, 15.692], [5.988, 3.168, 17.183], [10.061, 6.269, 18.736], [7.597, 9.835, 20.261], [6.798, 9.029, 11.809], [5.741, 6.184, 17.165], [6.044, 8.543, 13.504]]}, "structure_after_r2SCAN": {"cell_angstrom": [10.5, 10.5, 30.0], "elements": "O O Si O Si Si Si O O O O Si O O O O O O O Si O Si O Si O Si Si O O Si O Si O O O O O Si O O Si O Si Si O O Si O O O O Si Si O O O Si O Si O O O O O O O O Si O Si Si O O O O O Hf O O Hf Hf Hf O O Hf O O O O O Hf O O Hf Hf Hf Hf O O O O O Hf O Hf O O O Hf O O O O O O O Hf Hf Hf Hf Hf O Hf Hf O O O O O O Hf O O Hf O O O Hf O O Hf O O O Zr O O O Zr Eu Zr O O Eu Eu O Eu O O O O O O Zr O O", "tags": "1010111001001001011010101001001001000011101110100000010011100111011000101121211111112112222112121211112112212112222211111121211111112111122111111111111111111111111111", "positions_angstrom": [[3.349, 1.137, 10.064], [4.858, 1.587, 7.812], [5.14, 7.093, 9.652], [4.294, 5.002, 6.89], [1.237, 1.783, 12.988], [3.954, 0.874, 11.508], [3.823, 5.724, 12.25], [9.667, 4.363, 6.295], [8.791, 8.791, 8.438], [1.182, 1.445, 14.588], [9.619, 6.216, 7.958], [8.195, 3.984, 6.915], [4.493, 6.597, 11.062], [8.882, 0.385, 5.343], [7.023, 5.058, 6.559], [8.748, 2.682, 10.957], [2.601, 3.229, 6.079], [3.732, 3.44, 15.229], [6.439, 3.752, 10.443], [2.325, 1.642, 6.179], [1.218, 5.275, 14.739], [7.65, 1.052, 6.189], [7.6, 1.813, 15.644], [9.894, 7.629, 8.694], [4.554, 9.933, 11.836], [5.708, 5.776, 7.147], [1.197, 8.036, 6.419], [10.158, 5.773, 12.578], [0.794, 8.129, 8.016], [0.125, 5.529, 6.864], [6.133, 8.299, 10.042], [8.999, 10.402, 8.444], [2.305, 1.253, 7.783], [7.352, 9.614, 15.628], [0.942, 1.291, 5.437], [7.701, 0.554, 7.741], [5.988, 5.991, 8.735], [3.509, 1.893, 8.689], [10.493, 1.168, 12.178], [8.283, 8.526, 18.086], [5.577, 3.413, 11.76], [0.524, 9.231, 5.566], [6.543, 4.734, 17.267], [6.586, 0.522, 15.622], [2.7, 1.181, 12.552], [8.339, 3.732, 8.512], [1.024, 5.08, 13.092], [3.242, 3.494, 8.699], [4.696, 9.592, 7.255], [5.389, 7.23, 6.485], [7.774, 2.646, 6.136], [4.857, 0.524, 6.554], [4.173, 8.086, 7.163], [8.519, 5.285, 10.646], [3.883, 7.493, 8.657], [3.593, 0.827, 5.57], [8.023, 3.863, 10.1], [1.452, 4.346, 17.474], [9.232, 6.511, 11.41], [1.544, 5.079, 7.524], [6.196, 0.616, 5.656], [3.27, 0.474, 15.88], [4.164, 4.196, 11.826], [10.096, 7.324, 10.283], [0.556, 6.672, 5.798], [9.363, 0.386, 9.913], [5.201, 1.86, 11.7], [10.387, 0.167, 5.923], [2.803, 8.039, 6.302], [2.924, 4.26, 7.294], [9.091, 1.137, 11.312], [10.269, 0.291, 7.534], [5.008, 2.805, 21.114], [8.457, 1.086, 21.788], [6.046, 4.539, 22.746], [5.234, 0.712, 19.226], [1.771, 6.286, 23.723], [3.11, 4.79, 19.872], [3.688, 2.695, 18.417], [1.598, 6.213, 19.603], [4.607, 6.463, 18.875], [3.593, 0.75, 17.819], [7.965, 0.872, 18.098], [8.466, 8.136, 21.775], [9.456, 1.037, 23.501], [5.853, 4.753, 19.002], [2.566, 0.937, 19.925], [6.045, 1.039, 22.754], [8.242, 2.787, 23.848], [3.101, 8.037, 23.684], [6.934, 6.291, 22.128], [5.569, 0.293, 16.902], [8.153, 4.585, 17.794], [1.772, 9.783, 23.727], [4.025, 8.032, 21.88], [6.935, 2.788, 22.128], [5.701, 3.132, 14.942], [8.24, 6.281, 23.843], [7.498, 2.755, 20.087], [7.924, 6.31, 20.239], [1.601, 1.774, 17.303], [10.26, 10.08, 19.674], [9.458, 4.537, 23.488], [8.48, 6.953, 15.528], [5.615, 2.738, 19.092], [3.097, 1.035, 23.674], [0.02, 2.779, 22.785], [5.499, 8.208, 18.86], [6.935, 9.789, 22.131], [8.488, 4.42, 21.728], [5.043, 6.316, 21.114], [8.24, 9.783, 23.854], [0.019, 6.284, 22.787], [0.019, 9.783, 22.796], [6.044, 8.039, 22.755], [0.732, 4.532, 24.561], [3.89, 4.547, 21.818], [3.896, 1.029, 21.761], [9.26, 1.887, 16.784], [9.015, 4.6, 19.7], [6.532, 9.749, 18.407], [5.591, 1.062, 14.469], [9.457, 8.037, 23.497], [9.136, 7.948, 19.825], [3.099, 4.539, 23.673], [3.092, 7.885, 20.033], [2.25, 9.69, 17.942], [2.497, 9.755, 21.85], [2.799, 6.564, 17.932], [0.468, 8.036, 16.398], [8.909, 1.03, 19.816], [4.938, 9.779, 21.43], [0.731, 1.037, 24.57], [1.734, 3.104, 18.983], [9.966, 2.497, 18.828], [0.529, 4.448, 20.124], [10.107, 3.362, 15.843], [1.77, 2.784, 23.721], [0.73, 8.031, 24.568], [9.938, 0.133, 16.198], [1.725, 9.535, 19.895], [0.577, 7.83, 20.353], [2.536, 6.234, 21.888], [2.634, 2.823, 21.891], [1.808, 3.175, 15.716], [2.194, 5.81, 12.263], [6.819, 4.703, 15.576], [8.185, 7.552, 12.054], [9.063, 8.665, 16.249], [6.178, 6.898, 14.874], [1.444, 10.121, 15.959], [6.309, 3.704, 13.17], [7.933, 0.263, 12.022], [2.691, 6.997, 15.651], [4.168, 9.707, 14.099], [2.086, 8.931, 14.542], [9.916, 5.517, 16.437], [4.283, 6.147, 13.746], [1.182, 3.434, 12.992], [4.501, 8.13, 15.651], [5.944, 3.149, 17.143], [10.034, 6.257, 18.725], [7.552, 9.847, 20.182], [6.812, 9.067, 11.761], [5.637, 6.13, 17.111], [6.06, 8.585, 13.454]]}, "run_times": ["melt and quench of 2 cells with the learned potential PET-MAD, 64 runs (166 atoms): 3,130 to 5,239 s each on 4 vCPUs (AMD EPYC, Intel Xeon).", "r²SCAN relaxation in VASP, 128 runs (166 atoms): 823 to 12,157 s each on 16 vCPUs (AMD EPYC, Intel Xeon).", "HSE06 single point in VASP, 4 runs (166 atoms): 1,653 to 2,322 s each on 16 vCPUs (AMD EPYC, Intel Xeon)."]}